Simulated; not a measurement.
{"series": "Guests put into the same voids of amorphous Ru₅₀Zr₅₀, in which only the guest changes", "guest": "Be", "host": "amorphous Ru₅₀Zr₅₀", "what": "One extra Be atom, put in turn into each cell's roomiest void and the roomiest that lies 4.5 Å or more from that, and the lowest way that was found out of the place in which it comes to rest. That can be the site of a host atom, which it has pushed away. These are single hops, often uphill or with neighbours moving too, and not a path across the film.", "method": "Plane-wave PAW DFT in our DFT code, in neutral cells at the host's own lattice, with a Gaussian smearing of 0.1 eV and no vibrational terms. r²SCAN relaxed the atoms to about 0.025 eV/Å, and ran climbing-image elastic bands to 0.06, at the one k-point (¼, ¼, ¼) and without the program's default test that a top has only one unstable direction. Its energies are single points with a search for lower electronic states, on a shifted 2×2×2 mesh, with a smooth cutoff centred on 510 eV, and are extrapolated to no smearing. PBEsol and RPBE have the same structures, scaled to the host's volume in that functional, with no relaxation or search of their own, so a very low barrier can come out negative. They start from r²SCAN's state, or for a foreign guest from V to Ni afresh, with a moment on it.", "search": "The learned potential PET-MAD-S 1.6 let the guest fall, up to six times, to any lower state that it found within 2 Å or behind a barrier under 0.3 eV. It then pulled it in up to 16 directions until it rested in a well 2 Å or more away, and relaxed up to six of those paths. r²SCAN ran up to four of the lowest. From r²SCAN's start, another learned potential then made bands to up to 32 points around the guest, and r²SCAN ran up to three of the lowest. Where r²SCAN met a lower start, both searches proposed again from there, for up to six rounds in all. r²SCAN's lowest band from the last start that moves the guest 1.8 Å or more is given, with any that ends in a well preferred.", "definitions": "The solution energy is the cell's with the guest, less the host's and that of an atom of the guest's element. Where the host relaxed to a lower state once the guest was taken out, that state is the reference (host_settled_by_eV). The barrier is the path's top over its start, and the top over the element is the sum of those two. Any settling of the glass along the path counts in its top and end. An element's reference is its crystal, relaxed in each functional: hexagonal close-packed Be. A rate is (kT/h) exp(−barrier/kT), with that prefactor assumed, for a guest that is already at the start. It ignores the hop back, and so is no rate of diffusion. Neighbours lie within 0.45 Å of the sum of the two covalent radii. Charges and volumes are Bader's, and are null where the program warned of unstable basins at or beside the guest, and for Be, whose charges proved erratic. Moments are Hirshfeld's, and in a host that is otherwise no magnet a small one on the cell alone may be an artefact. atoms_near lists those within 3.6 Å of the guest, by their x, y and z from it in Å. band is at the one k-point, and gives each image's distance of the guest from its start in Å, and its energy in eV. Of the other bands, an unfinished one was usually stopped as too high, so its top is no saddle, and one to no well ends under 0.05 eV below its top. band's_warnings are the program's own codes. estimated_change_at_a_relaxed_volume_eV comes from the pressures and the bulk modulus, and isn't included in any value.", "lab_check": "This missed its check. In 16 scored cases in glasses of metals alone, the main method's mean barrier was on average 48% from the measured activation energy of diffusion (Hahn et al., 1987; Dörner and Mehrer, 1991; Sharma et al., 1994; Faupel et al., 2003; Rigoni et al., 2024), and too low in all, where our mark was 20%. So these single hops' barriers and rates shouldn't be taken for those of long-range diffusion. Changes between guests in one glass were off by a mean of 0.18 eV, or 65% of their measured size, and 8 of the 8 over 0.3 eV had the right sign. Ag's mean barrier in CuZr was 32% over a doubtful measurement that we had set aside beforehand. No solution energy was checked.", "known_errors": "Sites differ, so in nitrides and carbides a case's mean solution energy has a standard error of about 0.24 eV (34% of its typical size), and its mean barrier one of 0.23 eV (18%). In other hosts those are 0.16 eV (26%) and 0.18 eV (16%). A missed path leaves a barrier too high, and a missed site leaves a solution energy too high and usually its barrier too low. A settling of the glass that no run exposed counts as binding, and leaves a solution energy too low. The later rounds of the search lowered the first round's top by over 0.1 eV in 161 of 791 voids. In 5% of hops the motion across the top is chiefly the host's, so the barrier of the guest's own step may differ. In 15 cases, a search twice as hard from another seed moved 90 solution energies by a mean of 0.24 eV (31% of their mean size): 22 down and 14 up by over 0.1 eV, and at worst by 2.0. It moved 88 barriers by a mean of 0.29 eV (22% of their mean size): 22 down and 24 up by over 0.1 eV, and at worst by 2.5. It moved those 15 cases' mean barriers by a mean of 0.16 eV (12% of their mean size). Going from the one k-point to the mesh moved 1309 barriers of voids and vacancies by a mean of 0.05 eV (5% of their mean size), and a 3×3×3 mesh then moved 16 voids' barriers by a mean of 0.02 eV (1% of their mean size). VASP's r²SCAN, on the same structures, differed from 23 barriers by a mean of 0.005 eV (0.5% of their mean size). The test of a top's order left 13 voids' barriers unchanged, 12 of them in metallic glasses. Three more, in trial cells of nitrides, gave no comparison, as the repeat found a lower start. No larger cell was tried.", "the_host": {"cells": "3 periodic cells with no surface, chosen from four or five for a low energy and no strong Bragg peak, though so small a cell can be partly ordered or demixed. Learned potentials quenched them from the melt (NEP89, under 1 GPa, at about 7 and 30 K/ps; PET-MAD-S 1.6 at about 50 K/ps). The learned PET-MAD-S 1.6 annealed each briefly and kept whichever of 570 or more local disturbances, swaps of unlike atoms among them, lowered it, and r²SCAN relaxed it to about zero stress. Such a glass can still settle further, and a deposited film can be more porous, less pure or crystalline.", "atoms_in_a_cell": {"Ru": 50, "Zr": 50}, "in_r²SCAN_without_spin": {"density_g_cm3": 8.82, "one_cell's_rough_bulk_modulus_GPa": 170, "states_at_the_Fermi_level_per_eV_and_atom": 0.71}}, "over_the_voids": {"solution_energy_eV": {"count": 6, "mean": {"r²SCAN": -0.58, "PBEsol": -0.62, "RPBE": -0.58}, "r²SCAN's_range": [-1.43, -0.11], "r²SCAN's_standard_error": 0.22, "methods'_agreement_beyond_0.05_eV": {"on_each_member's_sign": {"agree": 5, "disagree": 0, "too_close_to_tell": 1}, "on_each_pair's_order": {"agree": 12, "disagree": 0, "too_close_to_tell": 3}}}, "barrier_eV": {"count": 6, "mean": {"r²SCAN": 1.14, "PBEsol": 1.15, "RPBE": 1.07}, "r²SCAN's_range": [0.84, 1.55], "r²SCAN's_standard_error": 0.12, "methods'_agreement_beyond_0.05_eV": {"on_each_member's_sign": {"agree": 6, "disagree": 0}, "on_each_pair's_order": {"agree": 10, "disagree": 0, "too_close_to_tell": 5}}}, "top_over_the_element_eV": {"count": 6, "mean": {"r²SCAN": 0.56, "PBEsol": 0.53, "RPBE": 0.5}, "r²SCAN's_range": [0.13, 0.8], "r²SCAN's_standard_error": 0.11, "methods'_agreement_beyond_0.05_eV": {"on_each_member's_sign": {"agree": 5, "disagree": 1}, "on_each_pair's_order": {"agree": 11, "disagree": 1, "too_close_to_tell": 3}}}}, "voids": [{"cell": 1, "solution_energy_eV": {"r²SCAN": -0.15, "PBEsol": -0.2, "RPBE": -0.16}, "barrier_eV": {"r²SCAN": 0.87, "PBEsol": 0.94, "RPBE": 0.82}, "top_over_the_element_eV": {"r²SCAN": 0.72, "PBEsol": 0.74, "RPBE": 0.66}, "end_over_start_eV": {"r²SCAN": 0.17, "PBEsol": 0.08, "RPBE": 0.13}, "log10_of_the_hop's_rate_per_s": {"100 °C": {"r²SCAN": 1.2, "PBEsol": 0.1, "RPBE": 1.8, "spread": 1.7}, "400 °C": {"r²SCAN": 6.7, "PBEsol": 6.1, "RPBE": 7.0, "spread": 0.9}}, "in_r²SCAN": {"start's_distance_from_the_void_Å": 0.2, "at_the_start": {"neighbours": {"Ru": {"count": 4, "shortest_Å": 2.23, "mean_Å": 2.36}, "Zr": {"count": 4, "shortest_Å": 2.45, "mean_Å": 2.53}}, "charge_e": null, "moment_μB": 0.0, "atoms_near": "Ru 1.68 -0.06 -1.46; Ru 0.40 0.21 2.20; Ru -1.95 1.11 0.68; Zr -1.29 0.71 -1.96; Zr 1.56 -1.97 0.31; Zr 0.97 2.36 0.14; Zr -1.65 -1.74 0.90; Ru -0.44 -2.00 -1.60; Zr 2.97 0.72 1.61"}, "host_atoms_displaced_over_1_Å_at_the_start": {}, "rise_in_the_cell's_pressure_on_insertion_GPa": 0.65, "estimated_change_at_a_relaxed_volume_eV": {"solution_energy": -0.02, "barrier": -0.03}, "at_the_top": {"neighbours": {"Ru": {"count": 3, "shortest_Å": 2.24, "mean_Å": 2.34}, "Zr": {"count": 5, "shortest_Å": 2.78, "mean_Å": 2.88}}, "charge_e": null, "moment_μB": 0.0, "atoms_near": "Ru -2.02 0.67 -0.71; Ru 1.29 -0.72 1.73; Ru -0.11 2.42 0.67; Zr 1.02 2.02 -1.62; Zr -2.12 -0.19 1.85; Zr -1.72 -2.20 -0.65; Zr 1.30 -2.30 -1.25; Zr 2.98 0.47 0.24; Ru -0.10 -2.79 1.29; Zr -1.12 0.01 -3.13; Zr 0.97 1.47 2.94; Ru 1.65 -0.52 -3.03"}, "moving_most_across_the_top": "Ru, 2.3 Å from the guest", "at_the_end": {"neighbours": {"Ru": {"count": 4, "shortest_Å": 2.38, "mean_Å": 2.62}, "Zr": {"count": 6, "shortest_Å": 2.82, "mean_Å": 2.92}}, "charge_e": null, "moment_μB": 0.0}, "jump_Å": 2.19, "neighbours_left_behind": 3, "other_atoms_that_moved_over_1_Å": ["Ru 2.4"], "band": [[0.0, 0.0], [0.4, 0.23], [0.9, 0.5], [1.6, 0.89], [1.9, 0.48], [2.1, 0.2], [2.2, 0.27]], "band's_warnings": ["neb_end_point"], "other_bands'_tops_eV": ["0.89", "1.03", "1.13", "1.13 (unfinished)", "1.36 (unfinished)"], "moved_with_spin": false, "rise_in_the_cell's_pressure_from_start_to_top_GPa": 0.48}}, {"cell": 1, "solution_energy_eV": {"r²SCAN": -0.11, "PBEsol": -0.05, "RPBE": -0.14}, "barrier_eV": {"r²SCAN": 0.84, "PBEsol": 0.86, "RPBE": 0.85}, "top_over_the_element_eV": {"r²SCAN": 0.73, "PBEsol": 0.81, "RPBE": 0.72}, "end_over_start_eV": {"r²SCAN": -0.27, "PBEsol": -0.2, "RPBE": -0.16}, "log10_of_the_hop's_rate_per_s": {"100 °C": {"r²SCAN": 1.5, "PBEsol": 1.3, "RPBE": 1.4, "spread": 0.2}, "400 °C": {"r²SCAN": 6.8, "PBEsol": 6.7, "RPBE": 6.8, "spread": 0.1}}, "in_r²SCAN": {"start's_distance_from_the_void_Å": 0.9, "at_the_start": {"neighbours": {"Ru": {"count": 2, "shortest_Å": 2.28, "mean_Å": 2.28}, "Zr": {"count": 6, "shortest_Å": 2.57, "mean_Å": 2.76}}, "charge_e": null, "moment_μB": 0.0, "atoms_near": "Ru -0.03 1.23 1.92; Ru -0.31 -2.05 -0.97; Zr -1.45 -1.37 1.62; Zr 2.34 0.99 0.50; Zr -2.21 -0.12 -1.58; Zr 0.91 -0.20 -2.58; Zr -0.37 2.77 -0.28; Zr 2.04 -2.32 0.59; Ru 1.94 2.15 -1.86; Ru -0.86 2.03 -2.70; Zr 1.32 -0.63 3.27"}, "host_atoms_displaced_over_1_Å_at_the_start": {}, "rise_in_the_cell's_pressure_on_insertion_GPa": 1.06, "estimated_change_at_a_relaxed_volume_eV": {"solution_energy": -0.04, "barrier": 0.0}, "at_the_top": {"neighbours": {"Ru": {"count": 3, "shortest_Å": 2.13, "mean_Å": 2.58}, "Zr": {"count": 6, "shortest_Å": 2.58, "mean_Å": 2.85}}, "charge_e": null, "moment_μB": 0.0, "atoms_near": "Ru -1.14 -1.07 -1.45; Zr 1.56 2.05 0.16; Zr -2.16 -0.23 1.43; Zr 2.26 -1.26 0.79; Ru -0.69 2.20 1.59; Ru 1.59 -1.48 -1.80; Zr 0.32 0.91 -2.83; Zr 0.72 0.35 2.95; Zr -2.58 1.14 -1.38; Ru 0.62 -2.47 2.35"}, "moving_most_across_the_top": "the guest", "at_the_end": {"neighbours": {"Ru": {"count": 4, "shortest_Å": 2.17, "mean_Å": 2.41}, "Zr": {"count": 4, "shortest_Å": 2.52, "mean_Å": 2.67}}, "charge_e": null, "moment_μB": 0.0}, "jump_Å": 2.91, "neighbours_left_behind": 5, "other_atoms_that_moved_over_1_Å": ["Zr 1.2"], "band": [[0.0, 0.0], [0.2, 0.08], [0.7, 0.43], [1.2, 0.86], [1.6, 0.69], [2.1, 0.27], [2.6, -0.1], [2.9, -0.24]], "other_bands'_tops_eV": ["0.86", "0.86", "0.97", "1.35 (unfinished)", "1.37 (unfinished)"], "moved_with_spin": false, "rise_in_the_cell's_pressure_from_start_to_top_GPa": -0.02}}, {"cell": 2, "took_the_site_of_a_host_atom": "Zr", "doubts": ["Some of these results are doubtful; see the notes after them."], "solution_energy_eV": {"r²SCAN": -0.93, "PBEsol": -1.01, "RPBE": -0.96}, "barrier_eV": {"r²SCAN": 1.26, "PBEsol": 1.34, "RPBE": 1.24}, "top_over_the_element_eV": {"r²SCAN": 0.32, "PBEsol": 0.32, "RPBE": 0.28}, "end_over_start_eV": {"r²SCAN": 1.21, "PBEsol": 1.33, "RPBE": 1.23}, "log10_of_the_hop's_rate_per_s": {"100 °C": {"r²SCAN": -4.1, "PBEsol": -5.2, "RPBE": -3.9, "spread": 1.3}, "400 °C": {"r²SCAN": 3.7, "PBEsol": 3.1, "RPBE": 3.9, "spread": 0.8}}, "in_r²SCAN": {"start's_distance_from_the_void_Å": 2.5, "at_the_start": {"neighbours": {"Ru": {"count": 3, "shortest_Å": 2.26, "mean_Å": 2.4}, "Zr": {"count": 6, "shortest_Å": 2.69, "mean_Å": 2.79}}, "charge_e": null, "moment_μB": 0.0, "atoms_near": "Ru 1.84 0.29 1.28; Ru -0.46 1.04 -2.14; Ru -1.89 -1.67 -0.13; Zr -2.55 0.87 0.02; Zr -0.06 -1.71 -2.09; Zr 0.80 -2.36 1.16; Zr 2.16 0.82 -1.54; Zr 0.18 2.52 1.43; Zr -1.30 -0.25 2.63; Ru 2.44 -1.90 -0.92"}, "host_atoms_displaced_over_1_Å_at_the_start": {"Ru": 2, "Zr": 1}, "rise_in_the_cell's_pressure_on_insertion_GPa": 0.9, "estimated_change_at_a_relaxed_volume_eV": {"solution_energy": -0.03, "barrier": 0.01}, "at_the_top": {"neighbours": {"Ru": {"count": 2, "shortest_Å": 2.2, "mean_Å": 2.24}, "Zr": {"count": 5, "shortest_Å": 2.59, "mean_Å": 2.7}}, "charge_e": null, "moment_μB": 0.0, "atoms_near": "Ru -2.08 -0.19 -0.70; Ru 1.79 0.99 0.99; Zr 0.56 -0.80 -2.40; Zr 1.53 -1.75 1.20; Zr -0.65 0.66 2.45; Zr -1.22 2.31 -0.27; Zr -0.77 -2.92 -0.41; Ru 0.51 2.36 -2.40; Ru 2.97 -1.27 -1.13; Zr -2.90 -1.16 1.60"}, "moving_most_across_the_top": "the guest", "at_the_end": {"neighbours": {"Ru": {"count": 3, "shortest_Å": 2.18, "mean_Å": 2.35}, "Zr": {"count": 5, "shortest_Å": 2.61, "mean_Å": 2.76}}, "charge_e": null, "moment_μB": 0.0}, "jump_Å": 3.44, "neighbours_left_behind": 6, "other_atoms_that_moved_over_1_Å": ["Ru 1.2"], "band": [[0.0, 0.0], [0.0, 0.15], [0.1, 0.52], [0.4, 0.9], [1.1, 1.3], [1.9, 0.97], [2.1, 1.0], [2.1, 1.12], [2.4, 1.16], [3.2, 1.19], [3.4, 1.14]], "band's_warnings": ["neb_end_point"], "other_bands'_tops_eV": ["1.50", "1.98", "2.06", "2.06"], "proposed_paths_that_gave_no_band": 2, "moved_with_spin": false, "rise_in_the_cell's_pressure_from_start_to_top_GPa": -0.1}, "notes_on_the_results": {"doubts": ["The end lies under 0.05 eV below the top, on the band or in the single points, so the guest may fall straight back."]}}, {"cell": 2, "solution_energy_eV": {"r²SCAN": -0.67, "PBEsol": -0.74, "RPBE": -0.67}, "barrier_eV": {"r²SCAN": 1.35, "PBEsol": 1.38, "RPBE": 1.27}, "top_over_the_element_eV": {"r²SCAN": 0.67, "PBEsol": 0.64, "RPBE": 0.6}, "end_over_start_eV": {"r²SCAN": 1.14, "PBEsol": 1.23, "RPBE": 1.11}, "log10_of_the_hop's_rate_per_s": {"100 °C": {"r²SCAN": -5.3, "PBEsol": -5.7, "RPBE": -4.3, "spread": 1.4}, "400 °C": {"r²SCAN": 3.1, "PBEsol": 2.8, "RPBE": 3.6, "spread": 0.8}}, "in_r²SCAN": {"start's_distance_from_the_void_Å": 3.7, "at_the_start": {"neighbours": {"Ru": {"count": 4, "shortest_Å": 2.27, "mean_Å": 2.34}, "Zr": {"count": 4, "shortest_Å": 2.57, "mean_Å": 2.68}}, "charge_e": null, "moment_μB": 0.0, "atoms_near": "Ru 0.03 -2.26 -0.18; Ru 2.26 -0.37 -0.21; Ru 0.63 1.51 -1.62; Ru -1.25 0.80 1.99; Zr -2.00 0.50 -1.54; Zr 1.18 -0.86 2.21; Zr 1.07 2.15 1.14; Zr -2.11 -1.44 1.23; Ru -1.53 2.76 -0.02; Zr 0.17 -1.39 -2.89"}, "host_atoms_displaced_over_1_Å_at_the_start": {}, "rise_in_the_cell's_pressure_on_insertion_GPa": 0.46, "estimated_change_at_a_relaxed_volume_eV": {"solution_energy": -0.01, "barrier": -0.03}, "at_the_top": {"neighbours": {"Ru": {"count": 3, "shortest_Å": 2.23, "mean_Å": 2.29}, "Zr": {"count": 3, "shortest_Å": 2.47, "mean_Å": 2.66}}, "charge_e": null, "moment_μB": 0.0, "atoms_near": "Ru 1.67 0.44 1.42; Ru 0.47 2.21 -0.06; Ru -0.24 -1.65 1.69; Zr 0.55 -1.74 -1.67; Zr -2.11 1.18 0.63; Zr 2.63 0.80 -1.21; Ru -2.51 -0.91 -1.59; Zr 2.40 -1.97 0.81; Zr -0.03 1.88 -2.65; Zr -2.00 -2.74 0.11"}, "moving_most_across_the_top": "the guest", "at_the_end": {"neighbours": {"Ru": {"count": 3, "shortest_Å": 2.32, "mean_Å": 2.46}, "Zr": {"count": 4, "shortest_Å": 2.56, "mean_Å": 2.7}}, "charge_e": null, "moment_μB": 0.0}, "jump_Å": 2.7, "neighbours_left_behind": 5, "other_atoms_that_moved_over_1_Å": ["Zr 1.4", "Ru 1.0"], "band": [[0.0, 0.0], [0.1, 0.06], [0.1, 0.13], [0.4, 0.33], [0.9, 0.78], [1.2, 1.04], [1.6, 1.28], [1.9, 1.37], [2.2, 1.31], [2.5, 1.22], [2.7, 1.19]], "other_bands'_tops_eV": ["1.37", "1.39", "1.39", "1.44", "1.63 (unfinished)"], "moved_with_spin": false, "rise_in_the_cell's_pressure_from_start_to_top_GPa": 0.6}}, {"cell": 3, "solution_energy_eV": {"r²SCAN": -1.43, "PBEsol": -1.47, "RPBE": -1.36}, "barrier_eV": {"r²SCAN": 1.55, "PBEsol": 1.4, "RPBE": 1.4}, "top_over_the_element_eV": {"r²SCAN": 0.13, "PBEsol": -0.07, "RPBE": 0.04}, "end_over_start_eV": {"r²SCAN": 0.91, "PBEsol": 0.73, "RPBE": 0.81}, "log10_of_the_hop's_rate_per_s": {"100 °C": {"r²SCAN": -8.1, "PBEsol": -6.0, "RPBE": -6.0, "spread": 2.1}, "400 °C": {"r²SCAN": 1.5, "PBEsol": 2.7, "RPBE": 2.7, "spread": 1.2}}, "in_r²SCAN": {"start's_distance_from_the_void_Å": 0.2, "at_the_start": {"neighbours": {"Ru": {"count": 4, "shortest_Å": 2.28, "mean_Å": 2.38}, "Zr": {"count": 5, "shortest_Å": 2.66, "mean_Å": 2.72}}, "charge_e": null, "moment_μB": 0.0, "atoms_near": "Ru 1.97 -1.14 -0.11; Ru -1.80 0.22 -1.43; Ru 1.05 1.22 1.76; Ru -0.91 -2.35 0.19; Zr -2.43 -0.36 1.03; Zr 0.55 -1.44 2.20; Zr -0.74 2.59 0.09; Zr 0.04 -1.70 -2.15; Zr 2.26 1.54 -0.68; Zr -0.09 1.49 -2.99; Ru 2.30 -0.42 -2.71"}, "host_atoms_displaced_over_1_Å_at_the_start": {"Ru": 6, "Zr": 1}, "rise_in_the_cell's_pressure_on_insertion_GPa": 0.25, "estimated_change_at_a_relaxed_volume_eV": {"solution_energy": 0.0, "barrier": 0.0}, "at_the_top": {"neighbours": {"Ru": {"count": 2, "shortest_Å": 2.13, "mean_Å": 2.17}, "Zr": {"count": 5, "shortest_Å": 2.7, "mean_Å": 2.79}}, "charge_e": null, "moment_μB": 0.0, "atoms_near": "Ru 1.91 0.49 0.81; Ru -0.35 -0.13 -2.17; Zr 1.00 -2.34 0.91; Zr 0.06 2.35 -1.37; Zr -1.90 -1.81 -0.87; Zr -2.10 1.67 0.88; Zr -0.22 0.17 2.93; Ru 2.22 -1.77 -1.36; Zr 2.79 0.77 -1.83; Ru 0.76 2.63 2.08"}, "moving_most_across_the_top": "the guest", "at_the_end": {"neighbours": {"Ru": {"count": 2, "shortest_Å": 2.26, "mean_Å": 2.37}, "Zr": {"count": 5, "shortest_Å": 2.62, "mean_Å": 2.71}}, "charge_e": null, "moment_μB": 0.0}, "jump_Å": 2.23, "neighbours_left_behind": 4, "other_atoms_that_moved_over_1_Å": ["Ru 1.7", "Zr 1.2", "Ru 1.0"], "band": [[0.0, 0.0], [0.0, 0.07], [0.0, 0.12], [0.2, 0.3], [0.5, 0.75], [0.8, 1.14], [1.2, 1.35], [1.7, 1.46], [2.0, 1.24], [2.2, 0.96], [2.2, 0.88]], "other_bands'_tops_eV": ["1.63", "2.09", "2.09", "2.20", "2.48 (unfinished)"], "moved_with_spin": false, "rise_in_the_cell's_pressure_from_start_to_top_GPa": -0.02}}, {"cell": 3, "solution_energy_eV": {"r²SCAN": -0.17, "PBEsol": -0.23, "RPBE": -0.17}, "barrier_eV": {"r²SCAN": 0.97, "PBEsol": 0.96, "RPBE": 0.86}, "top_over_the_element_eV": {"r²SCAN": 0.8, "PBEsol": 0.73, "RPBE": 0.68}, "end_over_start_eV": {"r²SCAN": 0.12, "PBEsol": 0.15, "RPBE": 0.08}, "log10_of_the_hop's_rate_per_s": {"100 °C": {"r²SCAN": -0.2, "PBEsol": -0.1, "RPBE": 1.3, "spread": 1.5}, "400 °C": {"r²SCAN": 5.9, "PBEsol": 5.9, "RPBE": 6.7, "spread": 0.8}}, "in_r²SCAN": {"start's_distance_from_the_void_Å": 1.0, "at_the_start": {"neighbours": {"Ru": {"count": 3, "shortest_Å": 2.17, "mean_Å": 2.34}, "Zr": {"count": 6, "shortest_Å": 2.57, "mean_Å": 2.82}}, "charge_e": null, "moment_μB": 0.0, "atoms_near": "Ru -1.68 -0.46 -1.30; Ru 0.06 -2.21 0.02; Zr 0.68 1.63 1.87; Ru -1.92 1.64 0.78; Zr -0.46 2.25 -1.32; Zr -1.57 -1.11 1.96; Zr 2.60 0.96 -0.92; Zr 2.06 -1.43 1.61; Zr 0.47 -0.48 -2.97"}, "host_atoms_displaced_over_1_Å_at_the_start": {}, "rise_in_the_cell's_pressure_on_insertion_GPa": 0.57, "estimated_change_at_a_relaxed_volume_eV": {"solution_energy": -0.01, "barrier": -0.01}, "at_the_top": {"neighbours": {"Ru": {"count": 3, "shortest_Å": 2.26, "mean_Å": 2.39}, "Zr": {"count": 5, "shortest_Å": 2.61, "mean_Å": 2.78}}, "charge_e": null, "moment_μB": 0.0, "atoms_near": "Ru 1.23 1.06 -1.57; Ru 2.07 -1.04 0.63; Ru -2.50 -0.27 0.10; Zr -1.00 -0.93 2.23; Zr -1.47 -0.13 -2.30; Zr 1.45 -1.55 -1.84; Zr -1.47 2.12 1.21; Zr 1.55 1.32 2.06; Ru -1.01 2.63 -1.35; Ru 1.25 3.24 0.38"}, "moving_most_across_the_top": "the guest", "at_the_end": {"neighbours": {"Ru": {"count": 3, "shortest_Å": 2.15, "mean_Å": 2.32}, "Zr": {"count": 5, "shortest_Å": 2.57, "mean_Å": 2.71}}, "charge_e": null, "moment_μB": 0.0}, "jump_Å": 3.6, "neighbours_left_behind": 7, "other_atoms_that_moved_over_1_Å": ["Zr 1.2"], "band": [[0.0, 0.0], [0.1, 0.31], [0.4, 0.47], [0.5, 0.24], [1.6, 0.75], [2.6, 0.99], [3.1, 0.76], [3.4, 0.78], [3.6, 0.71], [3.6, 0.4], [3.6, 0.21]], "other_bands'_tops_eV": ["1.02", "1.27", "1.27", "0.41 (to no well)", "0.41 (to no well)"], "moved_with_spin": false, "rise_in_the_cell's_pressure_from_start_to_top_GPa": 0.12}}], "run_times": ["a search for paths on the learned potential PET-MAD-S 1.6 (101 atoms): 1,931 s on 16 vCPUs (Intel Xeon).", "r²SCAN relaxations and elastic bands in our DFT code, for a guest in a void, 16 runs (101 atoms): 49 to 161 s each on one H100.", "searches for saddles and their ends with a learned potential, and not DFT, 8 runs (101 atoms): 82 to 177 s each on one shared H100.", "searches for lower electronic states, and single points in r²SCAN, PBEsol and RPBE, in our DFT code, 7 runs (100 to 101 atoms): 48 to 166 s each on one H100.", "a search for paths on the learned potential PET-MAD-S 1.6, 2 runs (101 atoms): 1,803 to 2,377 s each on 4 vCPUs (AMD EPYC).", "r²SCAN relaxation of an element's crystal in our DFT code (2 atoms): 7 s on 8 vCPUs (AMD EPYC).", "PBEsol relaxation of an element's crystal in our DFT code (2 atoms): 6 s on 8 vCPUs (AMD EPYC).", "RPBE relaxation of an element's crystal in our DFT code (2 atoms): 6 s on 8 vCPUs (AMD EPYC).", "searches for lower electronic states, and single points in r²SCAN, PBEsol and RPBE, in our DFT code, 2 runs (100 atoms): 42 to 43 s each on one H200."]}